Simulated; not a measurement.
{"formula": "Ti5Fe4Al", "space_group": "P4/mmm", "property": "magnetic ground state among collinear orders", "method": {"name": "r²SCAN", "program": "dft", "known_error": "On metals of V to Ni other than oxides and halides in our tests, it told rightly whether a magnet has a net moment or is an antiferromagnet in 82 of 96, made strong magnets' net moments 14% too large on average, and gave moments to 13 of 22 that have no magnetic order. Its competing phases and elements may have used any of our builds. Put on one zero, their energies agreed within 0.13 meV per atom in nine of ten, but about one magnetic run in fifty ended in another state."}, "notes": ["The moments are spins alone, and a site's is that within a sphere whose radius is about 0.4 of its atom's shortest bond.", "A label such as Ti1 counts that element's sites, in the structure's order.", "The polarisation is averaged over about 0.1 eV.", "Moments that are too large can reverse the polarisation's sign, as they do in iron.", "r²SCAN puts the magnetic metals Cr, Fe and Co too low in energy beside many of their compounds, so one that has been made can seem unstable, most of all where that element is among its competing phases.", "In our tests r²SCAN made most magnetic metals' net moments too large, a few by over half. A weak moment can be several times too large, and even a large one may not be real."], "caution": "Some of these results are doubtful; see the notes after them.", "structure": {"cell": {"a": 3.036, "c": 15.182}, "sites": [["Ti", "1a", 0, 0, 0], ["Ti", "2g", 0, 0, 0.1949], ["Ti", "2g", 0, 0, 0.3854], ["Fe", "2h", 0.5, 0.5, 0.0984], ["Fe", "2h", 0.5, 0.5, 0.2976], ["Al", "1d", 0.5, 0.5, 0.5]], "relaxed_in": "r²SCAN", "starting_structure": "a calculated one from the Alexandria database"}, "values": {"magnetic_order": "ferrimagnetic", "kind_of_order_is_decided_in_this_method": false, "net_moment_μB_per_formula_unit": 1.84, "magnetisation_T": 0.15, "site_moments_μB": {"Ti1": -0.88, "Ti2": -0.82, "Ti3": -0.47, "Fe1": 1.88, "Fe2": 1.71}, "spin_polarisation_at_fermi_level_percent": 3, "list_of_orders": [{"order": "the ground state's order (spins opposed in all of the Fe1–Ti2 pairs at 2.60 Å, all of the Fe1–Ti1 pairs at 2.62 Å, none of the Fe1–Fe2 pairs at 3.02 Å and none of the Fe2–Fe2 pairs at 6.15 Å)", "energy_meV_per_magnetic_atom": 0}, {"order": "spins opposed in all of the Fe1–Ti2 pairs at 2.60 Å, all of the Fe1–Ti1 pairs at 2.62 Å, none of the Fe1–Fe2 pairs at 3.02 Å and all of the Fe2–Fe2 pairs at 6.15 Å", "energy_meV_per_magnetic_atom": 2.9}, {"order": "spins opposed in all of the Fe1–Ti2 pairs at 2.60 Å, none of the Fe1–Fe2 pairs at 3.02 Å and all of the Fe2–Fe2 pairs at 6.15 Å (0.7 μB on only 2/3 of the Ti)", "energy_meV_per_magnetic_atom": 22}]}, "ground_state": {"method": "r²SCAN", "program": "dft", "energy_above_hull_meV_per_atom": 19}, "notes_on_the_results": {"notes": ["By their coarse meshes of k-points, the list's energies can be several meV off.", "The magnetic order is undecided, since the lowest states are too close to rank with confidence. One of them has opposed spins and no net moment, and the values are for another.", "This is the lowest state found from 63 collinear starts. The list's distances and energies, per Fe, are from rougher runs with fewer k-points, on the structure relaxed from parallel spins. Some spins of a parallel start turned over by themselves, so there is no relaxed parallel state to compare with. The list leaves out further states, from +23 up."]}}